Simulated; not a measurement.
{"material": "amorphous Ta₄₃Zr₄₃Y₁₄ oxide", "nominal_atomic_percent": {"O": 68.2, "Ta": 13.67, "Y": 4.45, "Zr": 13.67}, "how_its_cells_were_made": "The learned potential PET-MAD-S 1.6 cooled 6 melts of about 100 atoms (starting temperature 4000 to 4500 K) at 89 to 99 K/ps, with its pressure corrected to DFT's, to 45% of their starting temperature, and then to 300 K in a few ps. VASP, in r²SCAN+rVV10 without spin, then relaxed each glass's atoms and volume at 0 K. Springs kept the hot anions from pairing. So fast a quench leaves more disorder than a real glass has, and the composition may really crystallise or unmix.", "cell": "Number 5 of 6. One cell's values scatter about the glass's.", "atoms_in_the_cell": {"O": 69, "Ta": 14, "Y": 4, "Zr": 14}, "structure": {"method": "A learned potential's quench, last relaxed in r²SCAN+rVV10 by our DFT code.", "cubic_cell_side_angstrom": 11.213, "positions_angstrom": {"O": [[6.35, 9.28, 2.87], [10.49, 4.81, 6.62], [8.58, 4.51, 1.73], [6.61, 11.2, 0.63], [2.89, 4.24, 10.6], [1.43, 9.04, 1.26], [1.65, 8.81, 3.99], [3.07, 4.22, 2.05], [4.3, 8.18, 4.98], [6.77, 6.82, 10.35], [0.53, 2.17, 6.52], [1.44, 1.99, 2.44], [10.59, 2.82, 8.95], [6.33, 10.97, 7.94], [3.83, 0.17, 3.63], [11.16, 8.18, 8.52], [1.78, 3.76, 4.62], [0.09, 11.03, 8.1], [7.1, 6.91, 2.14], [6.1, 1.03, 3.15], [0.34, 5.66, 9.35], [10.78, 4.52, 3.24], [1.25, 6.5, 1.03], [10.77, 9.57, 10.64], [3.68, 6.55, 2.33], [5.22, 5.51, 3.76], [3.42, 5.7, 5.65], [5.59, 5.0, 0.73], [4.83, 0.7, 9.8], [2.72, 1.06, 8.37], [9.0, 9.89, 1.87], [7.37, 1.61, 9.59], [5.01, 5.54, 9.02], [6.27, 4.98, 6.49], [8.75, 9.61, 7.54], [3.56, 7.02, 10.85], [9.55, 7.61, 5.35], [1.62, 6.25, 3.77], [8.74, 5.27, 4.45], [2.61, 9.64, 9.83], [6.94, 7.18, 4.79], [7.14, 3.43, 3.98], [3.37, 7.23, 7.85], [7.71, 9.7, 5.23], [9.11, 1.19, 7.04], [0.76, 6.86, 6.32], [8.44, 3.57, 8.02], [9.27, 6.54, 0.28], [6.38, 7.53, 7.74], [10.32, 7.11, 2.86], [2.11, 4.18, 7.95], [1.38, 1.79, 10.73], [9.72, 2.8, 5.04], [5.7, 9.28, 10.04], [4.81, 3.18, 7.76], [0.09, 0.11, 1.27], [8.59, 10.49, 9.98], [6.16, 1.35, 5.95], [10.06, 2.16, 2.61], [1.06, 0.49, 4.66], [3.79, 8.97, 2.39], [8.95, 6.66, 7.88], [9.6, 1.55, 0.01], [4.27, 3.23, 4.32], [2.18, 9.65, 6.67], [3.63, 0.97, 6.03], [11.19, 3.87, 0.35], [3.48, 0.1, 1.01], [7.91, 4.31, 10.47]], "Ta": [[3.14, 4.84, 3.87], [10.82, 6.34, 7.78], [8.73, 2.78, 9.81], [9.67, 10.76, 0.46], [3.79, 5.32, 0.63], [6.52, 10.93, 10.02], [10.03, 2.85, 6.97], [7.45, 5.92, 0.6], [0.2, 2.09, 1.05], [6.75, 5.19, 4.76], [10.18, 9.8, 8.75], [4.88, 1.51, 4.5], [8.92, 3.6, 3.33], [2.13, 7.81, 2.48]], "Y": [[1.93, 10.82, 2.73], [1.43, 8.01, 10.48], [7.15, 5.41, 8.54], [8.43, 8.38, 3.36]], "Zr": [[3.86, 4.94, 7.47], [0.46, 2.36, 4.28], [4.73, 1.29, 7.74], [4.87, 7.57, 9.22], [7.88, 8.02, 6.5], [5.2, 10.75, 2.11], [1.25, 3.7, 9.62], [10.65, 5.68, 1.41], [7.62, 0.03, 6.46], [1.73, 0.33, 6.68], [2.88, 0.25, 10.33], [10.8, 6.18, 4.61], [2.64, 7.88, 5.98], [5.22, 7.69, 3.34]]}}, "density": {"method": "The volume that VASP's r²SCAN+rVV10 gave after the learned potential's quench.", "known_error": "It was 4% from the measured density (root mean square) in 45 oxide glasses and dense films.", "g_per_cm3": 6.21}, "thermal_conductivity": {"method": "Calculated by the harmonic theory of Allen and Feldman, in r²SCAN+rVV10 without spin, by our plane-wave PAW DFT code. That relaxed the cell's atoms again at its volume, to 0.003 eV/Å, and found its force constants by perturbation theory, at 500 eV and Γ. They were interpolated to 4×4×4 wavevectors, with the long-ranged forces of the Born charges. A mode's diffusivity sums its couplings to the others by the heat flux, and we gave that sum's delta function a Gaussian's standard deviation of 1 meV, which is four spacings of the lower half of the modes. The modes have Bose–Einstein statistics, and the structure is frozen at every temperature. Anharmonicity, the long free paths of sound waves, any electrons' heat and a film's interfaces are left out.", "known_error": "It usually reads low, and it failed its check on films. For about 55 bulk oxide glasses at room temperature, it gave a median 0.8 of the measured value, and 0.65 to 1.1 for eight in ten. About a quarter of those were measured as diffusivities, which we multiplied by our own heat capacities. For 19 oxide and nitride films the median was 0.8 too, but that range was 0.5 to 1.6, and it predicted the changes between one laboratory's films no better than assuming none. In–Zn and In–Ga–Zn oxides read 0.45 to 0.75, and no oxide of Hf or Zr could be checked. Other temperatures are nearly unchecked, and the cold values can be much lower still, as Si₃N₄'s was at 100 K.", "at_300_k_w_per_m_k": 0.753, "along_x_y_and_z_at_300_k_w_per_m_k": [0.732, 0.739, 0.787], "by_temperature_w_per_m_k": {"100 K": 0.387, "150 K": 0.526, "200 K": 0.626, "250 K": 0.699, "300 K": 0.753, "400 K": 0.822, "500 K": 0.862, "600 K": 0.886}}, "dielectric_response": {"method": "Perturbation theory in r²SCAN+rVV10 by our DFT code, on a shifted 2×2×2 mesh, with the ions' part from the harmonic modes at Γ. One soft mode can dominate that part in a cell.", "known_error": "These weren't themselves checked against measurements. In 356 oxide cells both constants were a median 2% above those of a method in VASP, whose static constant erred by about 25% against measured oxides. That one was 1.6 to 1.8 times too high for five of nine films with much La or Zr, and only 0.4 to 0.6 of the four highest measured constants, those of Nb₂O₅, SrTa₂O₆, LaLuO₃ and a bismuth borate.", "electronic_dielectric_constant": 4.15, "static_dielectric_constant": 16.4, "mean_born_charges_e": {"O": -2.45, "Ta": 5.76, "Y": 4.04, "Zr": 5.14}}, "run_times": ["r²SCAN+rVV10 relaxation, perturbation theory with a field and Allen–Feldman sums in our DFT code (101 atoms): 465 s on 16 vCPUs (AMD EPYC)."]}